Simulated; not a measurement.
{"formula": "BaCuO2", "space_group": "P6_3/mmc", "property": "Bader charges", "method": {"name": "r²SCAN+U (U = 3 eV on Cu), with Bader's analysis of the density", "program": "our DFT code", "known_error": "In our tests on over 100 crystals, our DFT code's and VASP's mean charges of an element differed by 0.01 e in the median, and by about 0.3 e at most, in perchlorates, where our DFT code's match a calculation with all the electrons."}, "notes": ["A Bader charge is not an oxidation state: in a salt it's usually smaller, and in an alloy it also counts how the atoms share the space.", "Our own script averages the atoms' charges, and gives any maximum of the density on a bond between two like atoms of a non-metal or metalloid to those atoms.", "The remaining notes are on the crystal's structure and ground state.", "In our tests on ten oxides and oxychlorides of divalent Cu, the gap in r²SCAN with a U missed measured ones by 0.4 eV on average, and was from 1.0 too narrow to 0.4 too wide.", "r²SCAN+U can choose the wrong magnetic order, or give one to a crystal that really has none."], "caution": "The crystal's structure or ground state is in some doubt; see the notes after the results.", "structure": {"cell": {"a": 4.158, "c": 11.748}, "sites": [["Ba", "2a", 0, 0, 0], ["Cu", "2c", "1/3", "2/3", 0.25], ["O", "4f", "1/3", "2/3", 0.1027]], "relaxed_in": "r²SCAN+U (U = 3 eV on Cu)", "starting_structure": "a calculated one from the Alexandria database"}, "values": {"mean_charges_e": {"Ba": 1.61, "Cu": 0.75, "O": -1.18}, "mean_basin_volumes_Å3": {"Ba": 26.0, "Cu": 24.8, "O": 18.6}}, "ground_state": {"method": "r²SCAN+U", "program": "our DFT code", "energy_above_hull_meV_per_atom": 213, "magnetic_order": "antiferromagnetic", "kind_of_order_is_decided_in_this_method": false}, "notes_on_the_results": {"notes": ["The remaining notes are on the crystal's structure and ground state.", "The crystal lies 213 meV per atom above another structure of this formula, one from the Materials Project in space group Cmcm.", "The magnetic order is undecided, since the lowest states are too close to rank with confidence.", "The gap depends on the order: in r²SCAN+U and on the same k-points, another state, with a net moment of 1.0 μB per formula unit, has a gap that is 0.07 eV narrower."]}, "run_times": {"this_property": ["Our DFT code, r²SCAN+U single point with Bader charges (16 atoms, 144 k-points, spin-polarised): 39 s on 16 vCPUs (AMD EPYC)."]}}